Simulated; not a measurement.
{"formula": "Na2LiBiMg2O6", "space_group": "C2/m", "property": "orbital make-up of the electronic states", "method": {"name": "r²SCAN, with Löwdin's projections of the states", "program": "our DFT code", "known_error": "In our tests on 61 crystals, our DFT code and VASP agreed within 0.05 eV on a centre and 1 point on a share nine times in ten, but another choice of orbitals often changes a share by 10 to 60% of itself, and typically moves a centre by 0.1 eV, or by 0.3 for an early metal's d and 0.7 for a metal's p."}, "notes": ["Our DFT code projects the states on free atoms' orbitals, made orthogonal by Löwdin's method, and our own script averages over energy, so counts and shares are approximate.", "A shell's centre is the mean energy of the middle 80% of its filled states, over all its element's atoms, and its marks are the means around their 10% and 90% points. Its count includes its share of the bonds, so a formally empty shell has one too.", "What a shell has below the lowest energy that is counted, as in the 2s bands of N, O and F, is left out, so its count can be short.", "Energies are from the valence-band top, and states are counted down to −12 eV, or −17 for Bi 6s. A shell may have gaps between its marks, so its centre is a mean and needn't be a level. Weight in a distant band can pull a mark far out, and the centre too.", "The shares of the highest filled and the lowest empty state are means over any states that are degenerate with them. Those within 0.3 eV can differ, since a flatter band nearby can outweigh that state.", "The rest of the states lies in shells that aren't named, such as most elements' outer s, or in no orbital, as between the atoms. At the lowest empty state it is so large that the named shells are a poor description. Most metals' empty p shells aren't projected on, so their neighbours' counts and shares take in part of that weight.", "These states are calculated without spin–orbit coupling, which would split Bi 6p.", "The remaining notes are on the crystal's structure and ground state.", "The gap in r²SCAN is typically 20 to 30% too narrow, by our tests."], "structure": {"cell": {"a": 5.382, "b": 9.364, "c": 5.577, "beta": 109.24}, "sites": [["Na", "4g", 0, 0.3278, 0], ["Li", "2a", 0, 0, 0], ["Bi", "2d", 0, 0.5, 0.5], ["Mg", "4h", 0, 0.1648, 0.5], ["O", "4i", 0.2397, 0, 0.7154], ["O", "8j", 0.2431, 0.3375, 0.7155]], "relaxed_in": "r²SCAN", "starting_structure": "a calculated one from the Open Quantum Materials Database"}, "values": {"filled_shells": {"Bi 6s": {"electrons_per_atom": 1.0, "centre_eV": -8.01, "lower_mark_eV": -8.1, "upper_mark_eV": -8.0}, "Bi 6p": {"electrons_per_atom": 1.2, "centre_eV": -3.43, "lower_mark_eV": -3.8, "upper_mark_eV": -2.5}, "O 2p": {"electrons_per_atom": 5.2, "centre_eV": -1.36, "lower_mark_eV": -3.4, "upper_mark_eV": -0.2}}, "shares_within_0.3_eV_of_the_valence_band_top_percent": {"O 2p": 98, "the rest": 2}, "shares_within_0.3_eV_of_the_conduction_band_bottom_percent": {"O 2p": 47, "Bi 6s": 19, "the rest": 34}, "shares_of_the_highest_filled_state_percent": {"O 2p": 99, "the rest": 1}, "shares_of_the_lowest_empty_state_percent": {"O 2p": 42, "Bi 6s": 17, "the rest": 41}}, "ground_state": {"method": "r²SCAN", "program": "our DFT code", "energy_above_hull_meV_per_atom": 13, "magnetic_order": "none"}, "run_times": {"this_property": ["Our DFT code, r²SCAN single point with density of states (12 atoms, 180 k-points, 1,859-point k-mesh for the density of states): 24 s on 16 vCPUs (Intel Xeon)."]}}